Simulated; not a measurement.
{"formula": "Fe2VSe4", "space_group": "Cm", "property": "refractive index and optical absorption", "method": {"name": "r²SCAN by independent particles, moved to HSE06's gap, without excitons, local fields, phonons or spin–orbit coupling", "program": "dft", "known_error": "We have no test on magnets, and in our tests on 54 other crystals with direct gaps over 1.2 eV, it missed the refractive index measured below the gap by 3% on average."}, "notes": ["HSE06 can open a false gap in a magnetic chalcogenide, pnictide or intermetallic compound of V, Cr, Fe, Co or Ni that is really a metal, or make a real gap far too wide: in one of our tests three times the measured one.", "The onsets share the error of HSE06's gap. In our tests on 44 magnetic insulators of 3d metals, HSE06 missed the measured gap, mostly an edge of absorption, by 0.7 eV on average, and was usually too wide.", "The remaining notes are on the crystal's structure and ground state.", "r²SCAN's large moments can open a gap in a chalcogenide or pnictide of Fe, Co or Ni that is really a metal, as FeSe is, though a real gap may also be over twice as wide.", "r²SCAN can choose the wrong magnetic order, or give one to a crystal that really has none."], "caution": "Some of these results are doubtful; see the notes after them.", "values": {"refractive_index_at_long_wavelengths": 4.58, "electronic_permittivity": 20.9, "refractive_index_at_589_nm": 3.42, "refractive_index_at_589_nm_by_polarisation": {"nearly perpendicular to the bc plane": 3.17, "along b": 3.47, "at 5° from c": 3.61}, "birefringence_at_long_wavelengths": 0.718, "birefringence_at_589_nm": 0.433, "abbe_number": null, "onset_of_direct_absorption_at_1_per_μm_eV": 0.78, "onset_above_band_gap_eV": 0.04, "onset_of_direct_absorption_at_10_per_μm_eV": 0.96, "direct_absorption_at_589_nm_per_μm": 42, "efficiency_of_an_ideal_solar_cell_0.5_μm_thick_by_direct_absorption_percent": 23.6}, "structure": {"cell": {"a": 13.228, "b": 3.636, "c": 6.335, "beta": 117.88}, "sites": [["Fe", "2a", 0, 0, 0], ["Fe", "2a", 0.2581, 0, 0.3185], ["V", "2a", 0.5026, 0, 0.5976], ["Se", "2a", 0.1387, 0, 0.8535], ["Se", "2a", 0.3677, 0, 0.7668], ["Se", "2a", 0.6174, 0, 0.3325], ["Se", "2a", 0.8871, 0, 0.2816]], "relaxed_in": "r²SCAN", "starting_structure": "a calculated one from the Materials Project"}, "ground_state": {"method": "r²SCAN", "program": "dft", "energy_above_hull_meV_per_atom": 66, "magnetic_order": "antiferromagnetic"}, "notes_on_the_results": {"notes": ["Every transition is moved up by 0.56 eV, which makes the least direct gap 0.78 eV, as in HSE06. The band gap in HSE06 is 0.74 eV, and without phonons nothing is absorbed between the two.", "The transition across r²SCAN's least direct gap is weak: its Kane energy 2|p|²/m is 0.06 eV, as a mean over polarisations. The first transition at that point whose mean Kane energy is 1 eV or more lies 2.56 eV higher.", "The polarisations' onsets lie close together: their spread, from where one reaches 1 per μm to where all do, is 0.03 eV.", "Up to 8 eV, the mean ε₂, smoothed by 0.1 eV, has a peak of 21 at 1.4 eV.", "Light of 589 nm lies above the direct gap, so the index there is the real part of a complex one, which we haven't tested and which can change fast with the wavelength. The mean index doesn't rise from 656 nm to 486, where it is 3.68 and 2.98, so it has no Abbe number.", "Sunlight (AM1.5G) offers 58.2 mA/cm² above the band gap of 0.74 eV, of which a film 500 nm thick on a mirror, with no reflection at its front, absorbs 55.5. With only the radiative loss of a perfect absorber with that gap, a film's efficiency would be 23.6%. That is as uncertain as the absorption near the edge.", "The shift exceeds the gap that it corrects, so the strength of the absorption near the edge is uncertain. Where that absorption is strong, the index is uncertain too, even at long wavelengths. In a magnet one shift for all transitions is crude, and those within an ion's own shell, which colour many such crystals, are missing."]}, "run_times": {"this_property": ["HSE06 single point with band energies, 3 runs (14 atoms, 36 k-points, spin-polarised): from 81 s (bands at 9 k-points) to 2.0 min (bands at 5 k-points) on 16 vCPUs (Intel Xeon), summing to 4.9 min.", "PBEsol+U single point, 6 runs (14 atoms, 15 k-points, spin-polarised): 12 to 51 s each on 4 vCPUs (Intel Xeon), summing to 3.0 min.", "PBEsol+U search for the lowest filling of the orbitals (14 atoms, 15 k-points, spin-polarised, light settings): 19 min on 4 vCPUs (Intel Xeon).", "r²SCAN single point with independent-particle optics (14 atoms, 384 k-points, 192-point k-mesh for the optics, 192 bands, k·p interpolation between the k-points, spin-polarised): 4.3 min on 16 vCPUs (Intel Xeon).", "r²SCAN single point with independent-particle optics (14 atoms, 384 k-points, 1 k-point for the optics, 48 empty bands, spin-polarised): 3.4 min on 16 vCPUs (Intel Xeon).", "Together these used 4.8 vCPU-hours."]}}